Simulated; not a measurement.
{"material": "amorphous In₈₃Si₁₇ oxide", "nominal_atomic_percent": {"In": 32.11, "O": 61.32, "Si": 6.58}, "how_its_cells_were_made": "The learned potential PET-MAD-S 1.6 cooled 6 melts of about 100 atoms (starting temperature 3100 to 3600 K) at 73 to 230 K/ps, with its pressure corrected to DFT's, to 45% of their starting temperature, and then to 300 K in a few ps. VASP, in r²SCAN+rVV10 without spin, then relaxed each glass's atoms and volume at 0 K. Springs kept the hot anions from pairing. So fast a quench leaves more disorder than a real glass has, and the composition may really crystallise or unmix.", "cells": 6, "density": {"method": "The volume that VASP's r²SCAN+rVV10 gave after the learned potential's quench.", "known_error": "It was 4% from the measured density (root mean square) in 45 oxide glasses and dense films.", "g_per_cm3": 6.19}, "thermal_conductivity": {"method": "Calculated by the harmonic theory of Allen and Feldman, in r²SCAN+rVV10 without spin, by our plane-wave PAW DFT code. That relaxed each cell's atoms again at its volume, to 0.003 eV/Å, and found its force constants by perturbation theory, at 500 eV and Γ. They were interpolated to 4×4×4 wavevectors, with the long-ranged forces of the Born charges. A mode's diffusivity sums its couplings to the others by the heat flux, and we gave that sum's delta function a Gaussian's standard deviation of 1.1 meV, which is four spacings of the lower half of the modes. The modes have Bose–Einstein statistics, and the structure is frozen at every temperature. Anharmonicity, the long free paths of sound waves, any electrons' heat and a film's interfaces are left out.", "known_error": "It usually reads low, and it failed its check on films. For about 55 bulk oxide glasses at room temperature, it gave a median 0.8 of the measured value, and 0.65 to 1.1 for eight in ten. About a quarter of those were measured as diffusivities, which we multiplied by our own heat capacities. For 19 oxide and nitride films the median was 0.8 too, but that range was 0.5 to 1.6, and it predicted the changes between one laboratory's films no better than assuming none. In–Zn and In–Ga–Zn oxides read 0.45 to 0.75, and no oxide of Hf or Zr could be checked. Other temperatures are nearly unchecked, and the cold values can be much lower still, as Si₃N₄'s was at 100 K.", "numerical_tests": "In tests on three to fourteen oxide cells each, other k-points, a higher cutoff or HSE06 moved the value at 300 K by under 2%. Twice the atoms moved Al₂O₃'s by 2%, and SiO₂'s by −1 ± 8%. VASP's force constants, with our own sum, agreed within 3% in two cells.", "cautions": ["Some of these results are doubtful; see the notes after them."], "at_300_k_w_per_m_k": 0.707, "its_standard_error_over_the_cells": 0.02, "by_cell_at_300_k_w_per_m_k": {"1": 0.675, "2": 0.703, "3": 0.662, "4": 0.744, "5": 0.692, "6": 0.765}, "thermal_diffusivity_at_300_k_mm2_per_s": 0.294, "by_temperature_w_per_m_k": {"100 K": 0.414, "150 K": 0.535, "200 K": 0.615, "250 K": 0.67, "300 K": 0.707, "400 K": 0.752, "500 K": 0.777, "600 K": 0.791}, "notes_on_the_results": {"cautions": ["In cell 6, the Bragg reflections are near or over our limit for a glass, so there may be some crystalline order."]}}, "minimum_thermal_conductivity": {"method": "Cahill and Pohl's formula, for comparison, with the speeds of sound from Voigt's averages of VASP's r²SCAN+rVV10 elastic constants. For those a learned potential proposed how the ions follow a strain.", "known_error": "For about 75 oxides and nitrides, the value at 300 K was a median 1.0 times the measured one, and 0.7 to 1.6 for eight in ten. Such cells' Young's moduli average about a fifth under the measured ones, so the speeds are probably a tenth low.", "longitudinal_and_transverse_speeds_km_per_s": [4.97, 2.45], "at_300_k_w_per_m_k": 0.89, "at_high_temperature_w_per_m_k": 0.99}, "thermodynamics": {"method": "Our harmonic sums over the same r²SCAN+rVV10 modes of our DFT code, at constant volume.", "known_error": "They weren't checked against measurements. They leave out anharmonicity, expansion, the glass transition and the configurational entropy.", "heat_capacity_j_per_g_k": {"100 K": 0.174, "150 K": 0.251, "200 K": 0.311, "250 K": 0.355, "300 K": 0.388, "400 K": 0.431, "500 K": 0.456, "600 K": 0.472}, "vibrational_entropy_at_300_k_j_per_k_and_mole_of_atoms": 21.1, "zero_point_energy_mev_per_atom": 68.2}, "vibrations": {"method": "Our sums over the same harmonic r²SCAN+rVV10 modes and Allen–Feldman diffusivities of our DFT code, with the cells pooled. A participation ratio is 1 where all atoms share a mode's energy equally.", "known_error": "They weren't checked against measurements. In four cells of various glasses, VASP's wavenumbers agreed within about 5 cm⁻¹ (root mean square). So small a cell describes the lowest band poorly, and overstates a localised mode's participation ratio.", "columns": ["per cent of the modes", "their mean diffusivity in mm²/s", "per cent of the conductivity at 300 K", "their mean participation ratio at Γ", "per cent of the infrared intensity at Γ, by the Born charges of every cell"], "by_wavenumber_per_cm": {"0 to 100": [11.3, 0.524, 26.4, 0.23, 1.6], "100 to 200": [20.7, 0.381, 34.0, 0.33, 6.8], "200 to 300": [14.6, 0.225, 13.2, 0.35, 12.5], "300 to 400": [12.5, 0.207, 9.3, 0.28, 16.0], "400 to 500": [13.2, 0.221, 9.0, 0.28, 20.4], "500 to 600": [12.2, 0.194, 6.2, 0.24, 12.5], "600 to 700": [6.4, 0.091, 1.3, 0.1, 4.8], "700 to 800": [1.0, 0.015, 0.0, 0.03, 1.5], "800 to 900": [3.7, 0.048, 0.2, 0.06, 8.8], "900 to 1000": [3.1, 0.07, 0.2, 0.06, 10.3], "1000 to 1100": [1.1, 0.079, 0.1, 0.04, 4.2], "1100 to 1200": [0.1, 0.016, 0.0, 0.02, 0.5]}}, "dielectric_response": {"method": "Perturbation theory in r²SCAN+rVV10 by our DFT code, on a shifted 2×2×2 mesh, with the ions' part from the harmonic modes at Γ. One soft mode can dominate that part in a cell, so these are medians over every cell.", "known_error": "These weren't themselves checked against measurements. In 356 oxide cells both constants were a median 2% above those of a method in VASP, whose static constant erred by about 25% against measured oxides. That one was 1.6 to 1.8 times too high for five of nine films with much La or Zr, and only 0.4 to 0.6 of the four highest measured constants, those of Nb₂O₅, SrTa₂O₆, LaLuO₃ and a bismuth borate.", "electronic_dielectric_constant": 4.05, "static_dielectric_constant": 14.6, "mean_born_charges_e": {"In": 3.25, "O": -2.05, "Si": 3.25}}, "notes_on_the_results": {"remarks": ["2 of the 6 melts showed Bragg peaks at first, and ended amorphous only when cooled again, faster."]}, "run_times": ["r²SCAN+rVV10 relaxation, perturbation theory with a field and Allen–Feldman sums in our DFT code, 6 runs (98 to 101 atoms): 534 to 914 s each on 16 vCPUs (AMD EPYC)."]}